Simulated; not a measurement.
{"formula": "CaPdF4", "space_group": "I-4m2", "property": "Bader charges", "method": {"name": "r²SCAN, with Bader's analysis of the density", "program": "our DFT code", "known_error": "In our tests on over 100 crystals, our DFT code's and VASP's mean charges of an element differed by 0.01 e in the median, and by about 0.3 e at most, in perchlorates, where our DFT code's match a calculation with all the electrons."}, "notes": ["A Bader charge is not an oxidation state: in a salt it's usually smaller, and in an alloy it also counts how the atoms share the space.", "Our own script averages the atoms' charges, and gives any maximum of the density on a bond between two like atoms of a non-metal or metalloid to those atoms.", "The remaining notes are on the crystal's structure and ground state.", "In our tests on compounds of Rh, Ir, Pd, Pt or Au with oxygen or a halogen, the gap in r²SCAN was typically 30 to 50% narrower than HSE06's, which may itself be too wide."], "caution": "The crystal's structure or ground state is in some doubt; see the notes after the results.", "structure": {"cell": {"a": 5.649, "c": 5.467}, "sites": [["Ca", "2a", 0, 0, 0], ["Pd", "2c", 0, 0.5, 0.25], ["F", "8h", 0.2457, 0.7457, 0.25]], "relaxed_in": "r²SCAN", "starting_structure": "a calculated one from the Alexandria database"}, "values": {"mean_charges_e": {"Ca": 1.71, "Pd": 1.07, "F": -0.69}, "mean_basin_volumes_Å3": {"Ca": 11.7, "Pd": 18.0, "F": 14.2}}, "ground_state": {"method": "r²SCAN", "program": "our DFT code", "energy_above_hull_meV_per_atom": 131, "magnetic_order": "none"}, "notes_on_the_results": {"notes": ["The remaining notes are on the crystal's structure and ground state.", "Another structure of this formula, one from the Materials Project in space group I4/mcm, lies 123 meV per atom below the crystal."]}, "run_times": {"this_property": ["Our DFT code, r²SCAN single point with Bader charges (6 atoms, 8×8×8 k-mesh): 15 s on 4 vCPUs (Intel Xeon)."]}}